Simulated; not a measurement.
{"material": "amorphous Si₀.₇Sr₀.₃O₁.₇ on InAs", "family": "amorphous insulators on silicon, germanium and other cubic channels", "design": {"channel": "InAs", "host": "Si", "guest": "Sr", "share": 0.3, "nitrogen": 0}, "what": "one periodic stack of amorphous Si₀.₇Sr₀.₃O₁.₇ and InAs(001), with two interfaces", "formula": "In48Sr18As40O114Si42", "method": "A stack is periodic, with two abrupt interfaces on InAs(001), and has no native oxide, interlayer, hydrogen or fixed charge. Both of the channel's faces end in In. The insulator has just enough extra anions to take the electrons of the faces' cut bonds. The insulator was melted and quenched between the faces by the learned potential PET-MAD, with every mass set to 25 u, under restraints that keep the channel whole, its back bonds free of anions, the anions apart and the film unpolarised. Then r²SCAN relaxed it for up to about eight steps at one k-point, with the channel's inner planes held, and lined up the two sides by the potentials at their atoms. The insulator's edges are medians over 6 cells of the glass alone, which PET-MAD quenched and r²SCAN relaxed. They are from PBE0 with 1/ε∞ of exact exchange, in one snapshot of PET-MAD's zero-point and 300 K vibrations. The channel's edges are HSE06's at r²SCAN's lattice, with the valence edge raised as spin–orbit coupling raises r²SCAN's. The code is our DFT code, but for the channel's lattice and spin–orbit shift and the glass's ε∞, which are VASP's.", "check_against_measurements": {"summary": "This method failed its check, against internal photoemission from one group on 12 channels and photoemission from seven groups on silicon. Between channels, a change in the insulator's conduction edge over the channel's valence edge was 0.68 eV off (root mean square), where 0.5 was allowed and predicting no change gives 0.70. A change of insulator was 0.69 eV off for electrons, against 0.64, and 0.87 for holes, against 0.92. Without silica, both were about twice as far off as predicting no change. Against internal photoemission, the conduction edges of insulators other than silica lay 0.5 eV too low on silicon, on average, and 0.5 eV too high on germanium. Barriers for holes were 0.7 eV too high on average, and Al₂O₃'s and HfO₂'s on silicon 0.9 to 2.3 eV too high. Nine of the alloy channels weren't compared, SiGe among them. The channel's gap, which the barrier for electrons subtracts, is unchecked, as are the density, the permittivity and the bonds.", "properties": {}}, "caveats": ["The potential feels no long-range field, and it sets where the ions near the interface end up, and so the interface's dipole. Melting eight pairs again in r²SCAN moved their mean barriers by up to 0.7 eV, and the standard errors leave that out.", "A stack has a gap if r²SCAN gives it over 0.3 eV at its one k-point. The others are averaged in, and the mean is unsound if they are the majority.", "By our own rule, a cell is partly crystallised if its cations' strongest Bragg peak is over half a perfect crystal's. Glassy ones have 0.15 to 0.4 of it, and some lie between.", "The hybrid's gaps of these glasses can miss those of real films by about 2 eV either way. Silica's is 9.9 eV against a measured 8.9 (Afanas'ev and Stesmans, 2000)."], "this_stack": {"electron_barrier_ev": 3.232, "hole_barrier_ev": 4.455, "r2scan_gap_at_one_k_point_ev": 1.164}, "mean_of_all_stacks": {"electron_barrier_ev": 4.005, "hole_barrier_ev": 3.683, "percent_with_a_gap": 100.0}, "partly_crystallised": false, "strongest_bragg_peak_of_the_cations": 0.142, "mean_atom_of_the_channel_faces": {"bonds_to_insulator_anions": 2.438, "bonds_to_insulator_cations": 0.188, "bonds_along_the_face": 0.0, "share_with_under_four_bonds": 0.0}, "largest_force_left_ev_angstrom": 0.107, "quench_ps": 13.8, "structure_from_learned_potential": {"lattice_angstrom": [[12.219, 0.0, 0.0], [0.0, 12.219, 0.0], [0.0, 0.0, 33.704]], "sites_fractional": [["In", 0.0128, 0.0132, 0.4493], ["In", 0.2945, 0.2419, 0.4635], ["In", 0.987, 0.4536, 0.4542], ["In", 0.2313, 0.7366, 0.4576], ["In", 0.4995, 0.0272, 0.4662], ["In", 0.7596, 0.2407, 0.4619], ["In", 0.4772, 0.4976, 0.4515], ["In", 0.7336, 0.7257, 0.44], ["As", 0.1422, 0.3602, 0.4129], ["As", 0.3832, 0.1207, 0.4064], ["As", 0.1192, 0.867, 0.4072], ["As", 0.3655, 0.6354, 0.4069], ["As", 0.6253, 0.3731, 0.409], ["As", 0.872, 0.1272, 0.4082], ["As", 0.6142, 0.8853, 0.4116], ["As", 0.8828, 0.6057, 0.4072], ["In", 0.0041, 0.2531, 0.3639], ["In", 0.2481, 0.9968, 0.3632], ["In", 0.9952, 0.7452, 0.3618], ["In", 0.2454, 0.4979, 0.3638], ["In", 0.505, 0.2544, 0.3627], ["In", 0.7471, 0.9978, 0.3635], ["In", 0.4999, 0.756, 0.3632], ["In", 0.7435, 0.492, 0.3623], ["As", 0.125, 0.125, 0.3172], ["As", 0.375, 0.375, 0.3172], ["As", 0.125, 0.625, 0.3172], ["As", 0.375, 0.875, 0.3172], ["As", 0.625, 0.125, 0.3172], ["As", 0.875, 0.375, 0.3172], ["As", 0.625, 0.625, 0.3172], ["As", 0.875, 0.875, 0.3172], ["In", 0.0, 0.0, 0.2719], ["In", 0.25, 0.25, 0.2719], ["In", 0.0, 0.5, 0.2719], ["In", 0.25, 0.75, 0.2719], ["In", 0.5, 0.0, 0.2719], ["In", 0.75, 0.25, 0.2719], ["In", 0.5, 0.5, 0.2719], ["In", 0.75, 0.75, 0.2719], ["As", 0.125, 0.375, 0.2266], ["As", 0.375, 0.125, 0.2266], ["As", 0.125, 0.875, 0.2266], ["As", 0.375, 0.625, 0.2266], ["As", 0.625, 0.375, 0.2266], ["As", 0.875, 0.125, 0.2266], ["As", 0.625, 0.875, 0.2266], ["As", 0.875, 0.625, 0.2266], ["In", 0.0, 0.25, 0.1813], ["In", 0.25, 0.0, 0.1813], ["In", 0.0, 0.75, 0.1813], ["In", 0.25, 0.5, 0.1813], ["In", 0.5, 0.25, 0.1813], ["In", 0.75, 0.0, 0.1813], ["In", 0.5, 0.75, 0.1813], ["In", 0.75, 0.5, 0.1813], ["As", 0.125, 0.125, 0.1359], ["As", 0.375, 0.375, 0.1359], ["As", 0.125, 0.625, 0.1359], ["As", 0.375, 0.875, 0.1359], ["As", 0.625, 0.125, 0.1359], ["As", 0.875, 0.375, 0.1359], ["As", 0.625, 0.625, 0.1359], ["As", 0.875, 0.875, 0.1359], ["In", 0.9959, 0.0003, 0.0912], ["In", 0.2419, 0.26, 0.0915], ["In", 0.0007, 0.4996, 0.0899], ["In", 0.2466, 0.7541, 0.0929], ["In", 0.5053, 0.999, 0.091], ["In", 0.7366, 0.2631, 0.0904], ["In", 0.4948, 0.5063, 0.09], ["In", 0.7545, 0.7473, 0.0899], ["As", 0.1164, 0.3736, 0.0448], ["As", 0.374, 0.131, 0.0534], ["As", 0.1252, 0.876, 0.0477], ["As", 0.3738, 0.6403, 0.0462], ["As", 0.61, 0.3833, 0.0398], ["As", 0.8593, 0.1286, 0.049], ["As", 0.6355, 0.8776, 0.0447], ["As", 0.8818, 0.6295, 0.0402], ["In", 0.0207, 0.1839, 0.005], ["In", 0.2489, 0.0118, 0.0061], ["In", 0.0356, 0.7351, 0.9976], ["In", 0.2378, 0.5143, 0.0056], ["In", 0.4704, 0.2506, 0.9985], ["In", 0.7406, 0.0211, 0.9977], ["In", 0.478, 0.7914, 0.0039], ["In", 0.7398, 0.5157, 0.9986], ["O", 0.6615, 0.6036, 0.9521], ["Sr", 0.487, 0.8059, 0.7442], ["O", 0.4499, 0.3315, 0.4778], ["O", 0.0343, 0.0123, 0.8997], ["Si", 0.6637, 0.9346, 0.909], ["O", 0.2929, 0.8628, 0.676], ["Si", 0.7002, 0.6415, 0.5934], ["O", 0.0648, 0.463, 0.6695], ["Sr", 0.0616, 0.8324, 0.5444], ["O", 0.2029, 0.7149, 0.849], ["O", 0.4056, 0.0422, 0.6939], ["Sr", 0.7613, 0.2162, 0.6795], ["O", 0.1453, 0.0228, 0.8126], ["Si", 0.799, 0.8682, 0.5954], ["O", 0.7993, 0.9264, 0.8009], ["O", 0.874, 0.0838, 0.6417], ["Si", 0.0873, 0.5868, 0.5338], ["Si", 0.9635, 0.6305, 0.7686], ["O", 0.6566, 0.8006, 0.9105], ["O", 0.4131, 0.1512, 0.9473], ["O", 0.2107, 0.8344, 0.6038], ["O", 0.8866, 0.2997, 0.8976], ["Sr", 0.9536, 0.6514, 0.6396], ["Sr", 0.1378, 0.8164, 0.7407], ["Si", 0.1223, 0.6114, 0.8401], ["O", 0.0775, 0.6242, 0.7952], ["Sr", 0.65, 0.1176, 0.5692], ["O", 0.4857, 0.8884, 0.6457], ["Si", 0.1025, 0.3434, 0.6484], ["Si", 0.1997, 0.0764, 0.7702], ["Si", 0.3578, 0.346, 0.6529], ["Si", 0.4504, 0.5844, 0.865], ["O", 0.1571, 0.2031, 0.7607], ["Si", 0.6934, 0.4081, 0.6191], ["Si", 0.7264, 0.7533, 0.7094], ["O", 0.1058, 0.2565, 0.6867], ["O", 0.3463, 0.085, 0.4971], ["O", 0.2758, 0.6588, 0.6486], ["O", 0.3831, 0.2608, 0.6896], ["Si", 0.9149, 0.368, 0.9393], ["O", 0.7022, 0.2361, 0.7538], ["O", 0.7455, 0.3038, 0.5976], ["O", 0.5179, 0.2656, 0.5492], ["Si", 0.1046, 0.5053, 0.7131], ["Si", 0.2701, 0.0182, 0.8347], ["O", 0.949, 0.4412, 0.8461], ["O", 0.3218, 0.0727, 0.7926], ["O", 0.9716, 0.9593, 0.7557], ["O", 0.6239, 0.0737, 0.7999], ["Si", 0.593, 0.6915, 0.9262], ["O", 0.5688, 0.6208, 0.8837], ["O", 0.9345, 0.9505, 0.5011], ["O", 0.9873, 0.0257, 0.9773], ["O", 0.9447, 0.2386, 0.7347], ["O", 0.7304, 0.7547, 0.5001], ["O", 0.8028, 0.676, 0.6839], ["O", 0.7988, 0.7347, 0.5885], ["O", 0.6138, 0.6864, 0.626], ["Si", 0.477, 0.3646, 0.5787], ["Si", 0.558, 0.4175, 0.8043], ["Si", 0.2384, 0.0102, 0.503], ["O", 0.1358, 0.0843, 0.4871], ["Si", 0.9288, 0.5412, 0.8797], ["O", 0.8091, 0.5867, 0.8757], ["Si", 0.9684, 0.3132, 0.8593], ["O", 0.5453, 0.2777, 0.8099], ["O", 0.5879, 0.851, 0.5848], ["O", 0.496, 0.3701, 0.9135], ["O", 0.5812, 0.0957, 0.9865], ["O", 0.0823, 0.0483, 0.6237], ["O", 0.1271, 0.6822, 0.5021], ["O", 0.1867, 0.4973, 0.8472], ["Si", 0.6696, 0.9538, 0.816], ["O", 0.6663, 0.6904, 0.7464], ["O", 0.9939, 0.5117, 0.5127], ["Sr", 0.2353, 0.7726, 0.9264], ["Si", 0.4751, 0.1578, 0.6964], ["Sr", 0.5943, 0.5422, 0.7014], ["Si", 0.8637, 0.0279, 0.5298], ["O", 0.2917, 0.3142, 0.827], ["O", 0.1862, 0.9593, 0.95], ["O", 0.793, 0.1275, 0.514], ["O", 0.8659, 0.5547, 0.7794], ["O", 0.4237, 0.2988, 0.6158], ["O", 0.1843, 0.0046, 0.7322], ["Si", 0.2896, 0.4457, 0.5239], ["O", 0.4117, 0.9453, 0.9796], ["O", 0.5744, 0.4361, 0.598], ["O", 0.2799, 0.3564, 0.9017], ["O", 0.1679, 0.6447, 0.9753], ["O", 0.4225, 0.6473, 0.7079], ["O", 0.3558, 0.4234, 0.971], ["Si", 0.5089, 0.8653, 0.5471], ["O", 0.789, 0.8657, 0.7255], ["O", 0.6647, 0.3513, 0.5029], ["Sr", 0.8248, 0.4165, 0.5392], ["O", 0.1003, 0.304, 0.8695], ["O", 0.722, 0.8932, 0.6331], ["Si", 0.2155, 0.7794, 0.6487], ["O", 0.2326, 0.3529, 0.6391], ["Si", 0.3083, 0.7706, 0.8254], ["O", 0.3716, 0.548, 0.9018], ["O", 0.9272, 0.7596, 0.7726], ["O", 0.0997, 0.7714, 0.6698], ["O", 0.5914, 0.1648, 0.4833], ["O", 0.3024, 0.7768, 0.779], ["O", 0.0269, 0.823, 0.9447], ["O", 0.3911, 0.4697, 0.6676], ["O", 0.4788, 0.7284, 0.9464], ["O", 0.0376, 0.6503, 0.5718], ["Si", 0.0686, 0.2736, 0.7332], ["Sr", 0.1757, 0.1666, 0.9241], ["O", 0.3897, 0.4404, 0.557], ["O", 0.1909, 0.5101, 0.5466], ["O", 0.6179, 0.8007, 0.6862], ["O", 0.3097, 0.8931, 0.8453], ["O", 0.7619, 0.5271, 0.6072], ["O", 0.5162, 0.4423, 0.7606], ["O", 0.95, 0.077, 0.5639], ["Sr", 0.4407, 0.2111, 0.8723], ["O", 0.5429, 0.9741, 0.5233], ["Sr", 0.0221, 0.0555, 0.6932], ["Si", 0.4859, 0.042, 0.958], ["Si", 0.5534, 0.282, 0.5014], ["O", 0.2321, 0.5404, 0.7131], ["O", 0.2124, 0.0038, 0.5531], ["Sr", 0.1235, 0.1985, 0.5623], ["O", 0.2895, 0.092, 0.8718], ["O", 0.008, 0.2994, 0.9602], ["Sr", 0.7159, 0.6596, 0.8156], ["O", 0.3829, 0.875, 0.5622], ["O", 0.7788, 0.9518, 0.5579], ["O", 0.8883, 0.3384, 0.4788], ["O", 0.7975, 0.393, 0.9595], ["Si", 0.2151, 0.3701, 0.8586], ["O", 0.023, 0.6053, 0.725], ["O", 0.2426, 0.3202, 0.5159], ["O", 0.2393, 0.8838, 0.4913], ["O", 0.6025, 0.6059, 0.4723], ["O", 0.0247, 0.6303, 0.8711], ["O", 0.5945, 0.8537, 0.8052], ["O", 0.6895, 0.4004, 0.6662], ["Si", 0.2856, 0.9341, 0.5849], ["O", 0.5144, 0.7559, 0.5197], ["Si", 0.3807, 0.4257, 0.9242], ["O", 0.9322, 0.2299, 0.8261], ["Si", 0.3327, 0.5854, 0.6835], ["Si", 0.5988, 0.1882, 0.7757], ["O", 0.7528, 0.9777, 0.9396], ["O", 0.6527, 0.6101, 0.5502], ["O", 0.677, 0.4501, 0.8196], ["O", 0.4948, 0.1745, 0.7447], ["O", 0.327, 0.0131, 0.6205], ["Si", 0.0485, 0.956, 0.9429], ["O", 0.9288, 0.8956, 0.6054], ["O", 0.4715, 0.481, 0.8357], ["O", 0.4072, 0.6932, 0.8425], ["Sr", 0.6816, 0.4449, 0.8987], ["Sr", 0.9521, 0.0362, 0.8377], ["Si", 0.9588, 0.033, 0.6106], ["O", 0.1834, 0.1645, 0.9947], ["O", 0.0345, 0.3121, 0.6112], ["Sr", 0.8359, 0.3592, 0.7817], ["Si", 0.8705, 0.881, 0.7621], ["O", 0.9599, 0.487, 0.9227], ["O", 0.0962, 0.4024, 0.7445], ["O", 0.6953, 0.9722, 0.8636], ["Sr", 0.3438, 0.3348, 0.7603], ["O", 0.3302, 0.5148, 0.4862], ["Si", 0.6237, 0.683, 0.5107], ["Si", 0.3805, 0.9544, 0.6595], ["O", 0.5422, 0.9903, 0.9177], ["O", 0.5779, 0.1592, 0.6689], ["Si", 0.602, 0.8242, 0.6361]]}, "structure_after_r2scan": {"lattice_angstrom": [[12.219, 0.0, 0.0], [0.0, 12.219, 0.0], [0.0, 0.0, 33.704]], "sites_fractional": [["In", 0.0175, 0.0126, 0.4491], ["In", 0.2939, 0.2373, 0.4632], ["In", 0.9876, 0.4532, 0.4533], ["In", 0.2318, 0.7344, 0.4569], ["In", 0.5021, 0.0234, 0.465], ["In", 0.7604, 0.238, 0.4603], ["In", 0.479, 0.4934, 0.4511], ["In", 0.7339, 0.7241, 0.4389], ["As", 0.144, 0.359, 0.4129], ["As", 0.384, 0.1183, 0.4061], ["As", 0.1206, 0.8655, 0.4069], ["As", 0.3675, 0.6335, 0.4073], ["As", 0.6272, 0.3712, 0.4089], ["As", 0.8753, 0.1244, 0.4077], ["As", 0.6153, 0.8833, 0.411], ["As", 0.8839, 0.6053, 0.4072], ["In", 0.0051, 0.2534, 0.3641], ["In", 0.2483, 0.9967, 0.3632], ["In", 0.9947, 0.7451, 0.3616], ["In", 0.2459, 0.4977, 0.364], ["In", 0.5046, 0.2536, 0.3626], ["In", 0.7478, 0.9974, 0.3633], ["In", 0.4993, 0.7546, 0.3629], ["In", 0.7443, 0.4923, 0.3622], ["As", 0.125, 0.125, 0.3172], ["As", 0.375, 0.375, 0.3172], ["As", 0.125, 0.625, 0.3172], ["As", 0.375, 0.875, 0.3172], ["As", 0.625, 0.125, 0.3172], ["As", 0.875, 0.375, 0.3172], ["As", 0.625, 0.625, 0.3172], ["As", 0.875, 0.875, 0.3172], ["In", 0.0, 0.0, 0.2719], ["In", 0.25, 0.25, 0.2719], ["In", 0.0, 0.5, 0.2719], ["In", 0.25, 0.75, 0.2719], ["In", 0.5, 0.0, 0.2719], ["In", 0.75, 0.25, 0.2719], ["In", 0.5, 0.5, 0.2719], ["In", 0.75, 0.75, 0.2719], ["As", 0.125, 0.375, 0.2266], ["As", 0.375, 0.125, 0.2266], ["As", 0.125, 0.875, 0.2266], ["As", 0.375, 0.625, 0.2266], ["As", 0.625, 0.375, 0.2266], ["As", 0.875, 0.125, 0.2266], ["As", 0.625, 0.875, 0.2266], ["As", 0.875, 0.625, 0.2266], ["In", 0.0, 0.25, 0.1813], ["In", 0.25, 0.0, 0.1813], ["In", 0.0, 0.75, 0.1813], ["In", 0.25, 0.5, 0.1813], ["In", 0.5, 0.25, 0.1813], ["In", 0.75, 0.0, 0.1813], ["In", 0.5, 0.75, 0.1813], ["In", 0.75, 0.5, 0.1813], ["As", 0.125, 0.125, 0.1359], ["As", 0.375, 0.375, 0.1359], ["As", 0.125, 0.625, 0.1359], ["As", 0.375, 0.875, 0.1359], ["As", 0.625, 0.125, 0.1359], ["As", 0.875, 0.375, 0.1359], ["As", 0.625, 0.625, 0.1359], ["As", 0.875, 0.875, 0.1359], ["In", 0.9969, 0.999, 0.0913], ["In", 0.2439, 0.2585, 0.0907], ["In", 0.0035, 0.4973, 0.0896], ["In", 0.2479, 0.7525, 0.0924], ["In", 0.5085, 0.9958, 0.0908], ["In", 0.7384, 0.2614, 0.0901], ["In", 0.4962, 0.5043, 0.0897], ["In", 0.7558, 0.7454, 0.0896], ["As", 0.1164, 0.3705, 0.0432], ["As", 0.3764, 0.1261, 0.0527], ["As", 0.1242, 0.8737, 0.0471], ["As", 0.375, 0.6379, 0.0453], ["As", 0.6109, 0.3795, 0.0386], ["As", 0.86, 0.1246, 0.0485], ["As", 0.6389, 0.8754, 0.0434], ["As", 0.8832, 0.6272, 0.0397], ["In", 0.0215, 0.179, 0.0046], ["In", 0.2516, 0.0062, 0.0056], ["In", 0.0341, 0.733, 0.9966], ["In", 0.2382, 0.5129, 0.0049], ["In", 0.4777, 0.2404, 0.9983], ["In", 0.7466, 0.0162, 0.9959], ["In", 0.4818, 0.7858, 0.003], ["In", 0.7434, 0.5108, 0.9983], ["O", 0.6676, 0.5975, 0.9504], ["Sr", 0.4909, 0.7964, 0.7431], ["O", 0.4512, 0.325, 0.476], ["O", 0.0384, 0.0074, 0.8981], ["Si", 0.6671, 0.9275, 0.9075], ["O", 0.2983, 0.8539, 0.6749], ["Si", 0.7044, 0.6358, 0.5918], ["O", 0.0684, 0.4561, 0.6689], ["Sr", 0.0673, 0.8281, 0.5435], ["O", 0.2065, 0.7077, 0.8475], ["O", 0.4087, 0.0339, 0.694], ["Sr", 0.7632, 0.2083, 0.6786], ["O", 0.1481, 0.0163, 0.8123], ["Si", 0.8037, 0.8628, 0.5943], ["O", 0.8026, 0.9213, 0.7988], ["O", 0.8799, 0.0769, 0.6423], ["Si", 0.0892, 0.582, 0.5333], ["Si", 0.9661, 0.6228, 0.7679], ["O", 0.6607, 0.7937, 0.9087], ["O", 0.4168, 0.1442, 0.9458], ["O", 0.2167, 0.8281, 0.6029], ["O", 0.8878, 0.2951, 0.8965], ["Sr", 0.9578, 0.6439, 0.6383], ["Sr", 0.1417, 0.8077, 0.7396], ["Si", 0.1253, 0.6044, 0.8392], ["O", 0.0803, 0.6163, 0.7942], ["Sr", 0.6501, 0.1112, 0.5653], ["O", 0.4913, 0.8828, 0.6454], ["Si", 0.1044, 0.3362, 0.6479], ["Si", 0.2037, 0.0687, 0.77], ["Si", 0.3592, 0.3366, 0.6521], ["Si", 0.4538, 0.578, 0.8638], ["O", 0.1613, 0.1951, 0.7596], ["Si", 0.697, 0.4023, 0.6176], ["Si", 0.7302, 0.7436, 0.7083], ["O", 0.1086, 0.2502, 0.6863], ["O", 0.3513, 0.0784, 0.4966], ["O", 0.2812, 0.6507, 0.6468], ["O", 0.383, 0.2516, 0.6889], ["Si", 0.9179, 0.3621, 0.9384], ["O", 0.7034, 0.23, 0.7529], ["O", 0.7472, 0.2981, 0.5956], ["O", 0.5181, 0.2618, 0.5481], ["Si", 0.1083, 0.4989, 0.7124], ["Si", 0.273, 0.0115, 0.8345], ["O", 0.9529, 0.4352, 0.845], ["O", 0.3253, 0.0653, 0.7924], ["O", 0.9758, 0.9506, 0.7535], ["O", 0.6267, 0.0662, 0.7985], ["Si", 0.5974, 0.6851, 0.9252], ["O", 0.572, 0.6138, 0.8827], ["O", 0.9418, 0.9485, 0.501], ["O", 0.9865, 0.0231, 0.975], ["O", 0.9487, 0.2327, 0.7347], ["O", 0.7322, 0.7522, 0.4992], ["O", 0.8062, 0.6664, 0.6826], ["O", 0.8031, 0.729, 0.5873], ["O", 0.6179, 0.6803, 0.6243], ["Si", 0.479, 0.3593, 0.5783], ["Si", 0.5615, 0.4095, 0.8038], ["Si", 0.2419, 0.0074, 0.503], ["O", 0.1416, 0.0852, 0.4871], ["Si", 0.932, 0.5346, 0.8787], ["O", 0.8122, 0.5797, 0.8743], ["Si", 0.9711, 0.3076, 0.8586], ["O", 0.5485, 0.2702, 0.8095], ["O", 0.5905, 0.846, 0.584], ["O", 0.4975, 0.3663, 0.9131], ["O", 0.586, 0.0904, 0.9844], ["O", 0.087, 0.042, 0.6226], ["O", 0.1299, 0.677, 0.5016], ["O", 0.1892, 0.4902, 0.8459], ["Si", 0.6731, 0.9464, 0.8146], ["O", 0.6696, 0.6808, 0.7451], ["O", 0.9946, 0.5083, 0.5123], ["Sr", 0.2342, 0.7683, 0.926], ["Si", 0.4763, 0.1504, 0.6964], ["Sr", 0.5983, 0.5322, 0.7008], ["Si", 0.8681, 0.0243, 0.5294], ["O", 0.2923, 0.3064, 0.8257], ["O", 0.187, 0.9543, 0.9492], ["O", 0.7973, 0.1229, 0.5127], ["O", 0.8678, 0.5473, 0.7781], ["O", 0.4273, 0.2911, 0.6152], ["O", 0.1895, 0.9961, 0.7322], ["Si", 0.2911, 0.4404, 0.5243], ["O", 0.4159, 0.9394, 0.9782], ["O", 0.5765, 0.4307, 0.5977], ["O", 0.283, 0.3508, 0.9005], ["O", 0.1657, 0.642, 0.9744], ["O", 0.4275, 0.6384, 0.7064], ["O", 0.3546, 0.4248, 0.9696], ["Si", 0.5126, 0.8601, 0.546], ["O", 0.7932, 0.8555, 0.7242], ["O", 0.6646, 0.3496, 0.5022], ["Sr", 0.827, 0.4114, 0.5378], ["O", 0.1026, 0.2977, 0.8689], ["O", 0.7264, 0.8866, 0.632], ["Si", 0.221, 0.7712, 0.6474], ["O", 0.2343, 0.3432, 0.6379], ["Si", 0.3121, 0.7636, 0.8244], ["O", 0.3725, 0.5431, 0.8998], ["O", 0.9309, 0.7522, 0.7719], ["O", 0.1052, 0.7627, 0.6685], ["O", 0.5942, 0.1606, 0.4835], ["O", 0.3063, 0.7708, 0.7777], ["O", 0.0266, 0.8191, 0.9431], ["O", 0.392, 0.4602, 0.6668], ["O", 0.4836, 0.7216, 0.9454], ["O", 0.0411, 0.6464, 0.5714], ["Si", 0.0726, 0.2671, 0.7329], ["Sr", 0.1781, 0.1605, 0.924], ["O", 0.3904, 0.4356, 0.5576], ["O", 0.1912, 0.5038, 0.5464], ["O", 0.6226, 0.792, 0.6849], ["O", 0.3129, 0.8861, 0.8444], ["O", 0.7652, 0.5207, 0.6054], ["O", 0.5207, 0.4328, 0.7597], ["O", 0.9517, 0.075, 0.564], ["Sr", 0.443, 0.206, 0.8724], ["O", 0.5485, 0.9679, 0.5219], ["Sr", 0.0304, 0.0495, 0.6922], ["Si", 0.4897, 0.0351, 0.9565], ["Si", 0.5544, 0.2787, 0.5004], ["O", 0.2351, 0.5359, 0.7119], ["O", 0.2165, 0.0008, 0.5531], ["Sr", 0.1264, 0.1948, 0.5618], ["O", 0.293, 0.0856, 0.8715], ["O", 0.0112, 0.2919, 0.9585], ["Sr", 0.7179, 0.6511, 0.815], ["O", 0.3866, 0.8724, 0.5609], ["O", 0.7834, 0.9465, 0.5568], ["O", 0.8893, 0.3357, 0.4769], ["O", 0.8012, 0.388, 0.9589], ["Si", 0.2172, 0.3633, 0.8577], ["O", 0.0257, 0.5979, 0.7243], ["O", 0.2454, 0.3145, 0.5164], ["O", 0.2367, 0.8809, 0.4914], ["O", 0.6055, 0.6034, 0.4706], ["O", 0.0275, 0.6245, 0.87], ["O", 0.599, 0.8458, 0.8033], ["O", 0.6956, 0.3936, 0.6648], ["Si", 0.2896, 0.9297, 0.5844], ["O", 0.5165, 0.7504, 0.5187], ["Si", 0.3817, 0.4225, 0.9234], ["O", 0.9351, 0.2238, 0.8255], ["Si", 0.3364, 0.5775, 0.6822], ["Si", 0.6006, 0.1816, 0.7751], ["O", 0.7568, 0.9716, 0.9377], ["O", 0.6557, 0.6053, 0.5488], ["O", 0.6804, 0.442, 0.819], ["O", 0.4958, 0.1683, 0.7445], ["O", 0.3322, 0.007, 0.6203], ["Si", 0.0497, 0.9516, 0.9417], ["O", 0.933, 0.8913, 0.6044], ["O", 0.4748, 0.4747, 0.8343], ["O", 0.4119, 0.6862, 0.8405], ["Sr", 0.6845, 0.4389, 0.8988], ["Sr", 0.953, 0.0299, 0.8375], ["Si", 0.9627, 0.0279, 0.6102], ["O", 0.1837, 0.1577, 0.9941], ["O", 0.0348, 0.3056, 0.6109], ["Sr", 0.8381, 0.3515, 0.7813], ["Si", 0.8744, 0.8731, 0.7607], ["O", 0.9641, 0.4802, 0.9214], ["O", 0.1021, 0.3959, 0.7439], ["O", 0.699, 0.9643, 0.862], ["Sr", 0.3466, 0.3295, 0.7599], ["O", 0.3332, 0.5082, 0.4865], ["Si", 0.6267, 0.679, 0.5094], ["Si", 0.3852, 0.9469, 0.6591], ["O", 0.5461, 0.9833, 0.9161], ["O", 0.5791, 0.1528, 0.6689], ["Si", 0.6067, 0.8176, 0.635]]}, "definitions": "The barrier for holes is the channel's valence edge less the insulator's, and that for electrons is the insulator's conduction edge less the channel's. By our own rule, the glass's valence edge passes over one filled level for every 20 anions, which in oxides usually puts it 0.2 to 0.7 eV under the highest, and with nitrogen can put it further. Its conduction edge passes over up to as many empty levels that are spread over fewer than ten atoms.", "run_times": ["r²SCAN and HSE06 on the channel's crystal in our DFT code (8 atoms): 52 s on 16 vCPUs (AMD EPYC).", "melt, quench and vibrations of the glass with PET-MAD, 6 runs (108 atoms): 1,005 to 2,732 s each on 4 vCPUs (AMD EPYC, Intel Xeon).", "r²SCAN relaxation of the glass in our DFT code, 6 runs (108 atoms): 101 to 425 s each on 16 vCPUs (AMD EPYC, Intel Xeon).", "levels of the glass in our DFT code, once with HSE06 and twice with dielectric-dependent PBE0, 6 runs (108 atoms): 180 to 678 s each on 16 vCPUs (AMD EPYC, Intel Xeon).", "melt and quench of the insulator on the channel with PET-MAD, 10 runs (262 atoms): 1,154 to 1,690 s each on 16 vCPUs (AMD EPYC).", "r²SCAN relaxation of the stack in our DFT code, 10 runs (262 atoms): 477 to 724 s each on 16 vCPUs (Intel Xeon)."]}